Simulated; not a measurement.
{"formula": "C5H12AlN", "space_group": "P2_1/c", "property": "Bader charges", "method": {"name": "r²SCAN+rVV10, with Bader's analysis of the density", "program": "our DFT code", "known_error": "In our tests on over 100 crystals, our DFT code's and VASP's mean charges of an element differed by 0.01 e in the median, and by about 0.3 e at most, in perchlorates, where our DFT code's match a calculation with all the electrons."}, "notes": ["Sites are numbered by element in the order of the structure's list, and are given only where an element's atoms differ by 0.05 e or more.", "A Bader charge is not an oxidation state: in a salt it's usually smaller, and in an alloy it also counts how the atoms share the space.", "Our own script averages the atoms' charges, and gives any maximum of the density on a bond between two like atoms of a non-metal or metalloid to those atoms.", "The remaining notes are on the crystal's structure and ground state.", "In a crystal of molecules, the gap in r²SCAN+rVV10 was typically 35 to 45% narrower than by G₀W₀ in our tests."], "structure": {"cell": {"a": 8.655, "b": 5.939, "c": 12.66, "beta": 92.84}, "sites": [["N", "4e", 0.1024, 0.0231, 0.4206], ["H", "4e", 0.0611, 0.6979, 0.3586], ["H", "4e", 0.0935, 0.5936, 0.7624], ["H", "4e", 0.1576, 0.2065, 0.8201], ["H", "4e", 0.1714, 0.1441, 0.9571], ["H", "4e", 0.1537, 0.656, 0.5746], ["H", "4e", 0.2142, 0.0947, 0.6397], ["H", "4e", 0.3181, 0.6534, 0.2812], ["H", "4e", 0.338, 0.7093, 0.418], ["H", "4e", 0.3719, 0.0515, 0.2399], ["H", "4e", 0.4064, 0.1233, 0.4795], ["H", "4e", 0.4315, 0.1712, 0.8816], ["H", "4e", 0.4768, 0.0543, 0.6757], ["Al", "4e", 0.1182, 0.5803, 0.0668], ["C", "4e", 0.1319, 0.6551, 0.8414], ["C", "4e", 0.1954, 0.2274, 0.3983], ["C", "4e", 0.3022, 0.717, 0.841], ["C", "4e", 0.3677, 0.1755, 0.3993], ["C", "4e", 0.4004, -0.0102, 0.3202]], "relaxed_in": "r²SCAN+rVV10", "starting_structure": "a measured one from the Crystallography Open Database"}, "values": {"mean_charges_e": {"N": -1.59, "H": -0.12, "Al": 2.36, "C": 0.13}, "charges_of_unlike_sites_e": {"H1": 0.02, "H2": 0.01, "H3": 0.01, "H4": 0.03, "H5": -0.75, "H6": -0.74, "H7": 0.02, "H8": -0.01, "H9": 0.0, "H10": -0.01, "H11": 0.01, "H12": 0.01, "C1": 0.3, "C2": 0.3, "C3": 0.01, "C4": 0.01, "C5": 0.01}, "mean_basin_volumes_Å3": {"N": 12.5, "H": 8.4, "Al": 5.5, "C": 8.0}}, "ground_state": {"method": "r²SCAN+rVV10", "program": "our DFT code", "energy_above_hull_meV_per_atom": 210, "magnetic_order": "none"}, "notes_on_the_results": {"notes": ["The basins leave out 3% of the cell, where the density is under 0.001 electrons per bohr³.", "The remaining notes are on the crystal's structure and ground state.", "Its volume ends 6% smaller than in the measured structure from which it began. The calculation leaves out thermal and zero-point expansion."]}, "run_times": {"this_property": ["Our DFT code, r²SCAN+rVV10 single point with Bader charges (76 atoms, 60 k-points): 40 s on 16 vCPUs (Intel Xeon)."]}}